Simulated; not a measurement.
{"formula": "Zr2IrAs", "space_group": "P2_1/m", "property": "Bader charges", "method": {"name": "r²SCAN, with Bader's analysis of the density", "program": "our DFT code", "known_error": "In our tests on over 100 crystals, our DFT code's and VASP's mean charges of an element differed by 0.01 e in the median, and by about 0.3 e at most, in perchlorates, where our DFT code's match a calculation with all the electrons."}, "notes": ["Sites are numbered by element in the order of the structure's list, and are given only where an element's atoms differ by 0.05 e or more.", "A Bader charge is not an oxidation state: in a salt it's usually smaller, and in an alloy it also counts how the atoms share the space.", "Our own script averages the atoms' charges, and gives any maximum of the density on a bond between two like atoms of a non-metal or metalloid to those atoms.", "Electrons between the atoms, as in an electride, count as an atom's unless the density has a maximum there.", "The values leave out spin–orbit coupling."], "structure": {"cell": {"a": 5.413, "b": 3.895, "c": 7.704, "beta": 109.44}, "sites": [["Zr", "2e", 0.1934, 0.25, 0.4164], ["Zr", "2e", 0.7344, 0.25, 0.939], ["Ir", "2e", 0.1242, 0.25, 0.7938], ["As", "2e", 0.617, 0.25, 0.2968]], "relaxed_in": "r²SCAN", "starting_structure": "a calculated one from the Alexandria database"}, "values": {"mean_charges_e": {"Zr": 1.68, "Ir": -2.06, "As": -1.3}, "charges_of_unlike_sites_e": {"Zr1": 1.64, "Zr2": 1.71}, "mean_basin_volumes_Å3": {"Zr": 14.1, "Ir": 25.7, "As": 22.7}}, "ground_state": {"method": "r²SCAN", "program": "our DFT code", "energy_above_hull_meV_per_atom": 55, "magnetic_order": "none"}, "run_times": {"this_property": ["Our DFT code, r²SCAN single point with Bader charges (8 atoms, 616 k-points): 17 s on 16 vCPUs (AMD EPYC)."]}}